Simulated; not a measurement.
{"formula": "YSc5N6", "space_group": "C2/m", "property": "point defect", "of": {"defect": "interstitial Sc"}, "method": {"name": "HSE06 supercell at one k-point, with the atoms held where r²SCAN left them after a search in PBEsol, and corrected for its size", "program": "VASP 6.6.1, with our DFT code for the band gap and the permittivities, and pydefect 0.10.1 for the correction"}, "notes": ["Charges from +3 to +1 were calculated, in a supercell of 72 atoms whose images lie 9.7 Å apart. There, at one mean-value k-point, away from Γ, VASP relaxed six defect structures with PBEsol, and then, with r²SCAN, the best at each charge that the defect held. A relaxation stops, often at its first step in the second functional, once it is predicted to gain under 4 meV more in the first or 8 meV in the second, and that gain is counted. One that runs out of steps may have up to 50 meV left. The size correction (after Kumagai and Oba) uses a static permittivity of 61 to 68 by axis.", "Only its likeliest places were calculated, so a lower one may have been missed. Only the nearest neighbours are listed, so longer bonds may be left out.", "A shallow level's depth isn't the hybrid's own, since the model takes its mass and permittivity from the study in r²SCAN."], "caution": "Some of these results are doubtful; see the notes after them.", "structure": {"cell": {"a": 5.6, "b": 9.701, "c": 5.595, "beta": 109.46}, "sites": [["Y", "2a", 0, 0, 0], ["Sc", "2d", 0, 0.5, 0.5], ["Sc", "4g", 0, 0.3337, 0], ["Sc", "4h", 0, 0.1689, 0.5], ["N", "4i", 0.2582, 0, 0.7446], ["N", "8j", 0.2434, 0.3284, 0.7453]], "relaxed_in": "r²SCAN", "starting_structure": "a calculated one from the Alexandria database"}, "values": {"host_band_gap_eV": 0.95, "stable_charges": [3, 2, 1, 0], "further_charges_may_be_stable": true, "transition_levels": [{"charges": "+3/+2", "above_valence_band_eV": 0.95, "below_conduction_band_eV": 0.0, "kind": "shallow donor"}, {"charges": "+2/+1", "above_valence_band_eV": 0.95, "below_conduction_band_eV": 0.0, "kind": "shallow donor"}, {"charges": "+1/0", "above_valence_band_eV": 0.95, "below_conduction_band_eV": 0.0, "kind": "shallow donor"}]}, "ground_state": {"method": "r²SCAN", "program": "our DFT code", "energy_above_hull_meV_per_atom": 39, "magnetic_order": "none"}, "notes_on_the_results": {"notes": ["VASP then ran HSE06 on two of the defect's structures and on the perfect cell, with the atoms held. Those are the states that were stable in r²SCAN or might become so, with any other spin that lay lowest in PBEsol but that neither of the two could hold, and the hybrid hasn't tested any other charge. The valence-band top is the perfect cell's highest level, moved by r²SCAN's step from its k-point to the true top, and the gap of 1.0 eV is HSE06's by our DFT code.", "As the Fermi level rises through the gap, the defect's charge goes from +3 to +2, then +1, then 0. (+3/+2) is shallow: no deeper state of its electron was found, and a hydrogen-like model with a calculated band mass of 0.25 free-electron masses binds it by under 0.01 eV. (+2/+1) is shallow: no deeper state of its electron was found, and a hydrogen-like model with a calculated band mass of 0.25 free-electron masses binds it by under 0.01 eV. (+1/0) is shallow: no supercell had that charge, and a hydrogen-like model with a calculated band mass of 0.25 free-electron masses binds it by under 0.01 eV. No negative state was found to be stable in the gap.", "Counting from the valence-band top, the study from r²SCAN's energies, in the same gap, has (+3/+2) shallow, under 0.01 eV from the conduction-band bottom by a hydrogen-like model; (+2/+1) shallow, under 0.01 eV from the conduction-band bottom by a hydrogen-like model; (+1/0) shallow, under 0.01 eV from the conduction-band bottom by a hydrogen-like model.", "At a charge of +3, it has 4 N at 1.99 to 2.01 Å and 4 Sc at 2.38 to 2.43 Å.", "In HSE06 some of the charge is in a band at a charge of +2, so that state is left out.", "Where Sc has a partly filled d or f shell, its levels are less sure, since its structures and spins come from semilocal functionals, and a hybrid too can misplace such a shell. No run was made at a charge of 0, so a deeper state there isn't ruled out. No run was made at a negative charge, since the search stops where PBEsol shows no level of the defect's own for more electrons, so such a state isn't ruled out.", "These further numbers aren't settled. A state at a charge of +2 isn't counted, since some of the charge is in a band. If it is counted, then by HSE06's own states, at +3 and +2, (+3/+2) lies 0.16 eV inside the conduction band. The energy of so spread an electron depends on the cell. At its one k-point, the perfect crystal's lowest empty level lies 0.54 eV above the conduction-band bottom, and the electron gains up to 0.15 eV by exchange with itself.", "The remaining notes are on the crystal's structure and ground state.", "In r²SCAN, a gap as narrow as this crystal's is often half the real one, or less."], "on_the_method": {"known_error": "This sort of defect wasn't checked systematically, but donors' levels deeper than 0.1 eV were 0.3 eV from measured ones on average, and anion vacancies' 0.5 eV."}}, "run_times": {"this_property": ["Our DFT code, r²SCAN single point (12 atoms, 4×4×4 k-mesh): 7 s on 4 vCPUs (Intel Xeon 6975P-C).", "Our DFT code, HSE06 single point with band energies (12 atoms, 5×5×5 k-mesh, bands at 2 k-points): 1.9 min on 16 vCPUs (Intel Xeon).", "Our DFT code, r²SCAN single point with band energies (12 atoms, 135 k-points, bands at 4 k-points): 12 s on 4 vCPUs (Intel Xeon 6975P-C).", "Our DFT code, r²SCAN DFPT Γ-point phonons, permittivity and Born charges with their ground state (12 atoms, 180 k-points, 8×8×8 k-mesh for the density and further k-points of its own for the field's response): 1.9 min on 16 vCPUs (AMD EPYC).", "pydefect, finite-size charge corrections, 9 runs: 1 to 3 s each on 4 vCPUs (AMD EPYC), summing to 19 s.", "Its runs, timed or not, include those on the perfect crystal, and the semilocal search for the defect's structures."]}}